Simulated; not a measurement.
{"subject": "A step of wet etching: the Nb–O bond of NbO(OH)₂–ONbO(OH)₂, attacked in water by H₂O₂, keeping its O–O bond, with 3 further water molecules", "context": "The cluster is a free molecule that stands for one site of Nb₂O₅, with no lattice to hold it. A metal starts with at most four neighbours here, fewer than it has in many solids, and so may react far more easily than its film. Its levels include its uptake of water, which is taken to be fast, so they aren't like for like with a nonmetal's. It can take up only the case's own few waters, which it shares with any second metal, so it may still have too few. The etchant is met in peroxide baths. Clusters and etchants are crossed systematically, so this needn't be a workable etch, and one step's rate isn't a film's etch rate.", "cluster_smiles": "[O]=[Nb]([OH])([OH])[O:2][Nb:1](=[O])([OH])[OH]", "etchant_smiles": "[OH:3]O", "numbered_atoms": "1 is the centre, 2 leaves it, and 3 or an atom like it attacks. Protons on N, O, S and halogens are free to move, so the names are of the starting forms.", "total_charge": 0, "method": {"search": "A learned potential (OrbMol-v2), with a correction for the solvent that we fitted to DFT, searched at random for the complexes, intermediates and saddles, with protons passing directly or by way of the other molecules. It kept only paths on which the named etchant breaks the named bond, though a water may bind the centre too, and which leave the cluster's other bonds whole. So an attack by another of the molecules, on another bond or on a capping group may be faster. It also left out structures with a further bridge to a metal, which can be much lower. Most of that search ran on a quicker network that we taught to copy the potential, which then refined the lowest. A second search tried more of the waters on each metal, and other ways of sharing them and their protons, at the minima and saddles of the likelier paths, and a third did so again at those that then seemed to decide the barrier. DFT converged those that seemed clearly lower, and ωB97M-V chose among them. B3LYP-D4 binds each of a metal's ligands about 10 kJ/mol more weakly than ωB97M-V. That, and its liking for H₃O⁺, were then allowed for in choosing those forms, the paths and the side wells. All structures are closed shells, so no path by way of radicals, or of the solid's own electrons and holes, was searched.", "structures_and_vibrations": "B3LYP-D4 in PySCF, in a C-PCM continuum of water with SMD's radii (but at least 2 Å for metals), then converged the lowest candidates, followed each saddle downhill to both its ends by relaxations in short steps, and gave the vibrations, by differences of its forces. Its basis is def2-SVP on H to F, and def2-TZVP on heavier atoms without the main groups' f functions, with diffuse functions on N, chalcogens and halogens. Every structure, vibration and energy here is from DFT or beyond. ", "energies": "Final energies are single points by PySCF, in the def2-TZVPD basis with density fitting, in SMD's continuum of water at 25 °C, with SMD18's radii for Br and I and at least 2 Å for each metal. Elements past Kr have def2's scalar-relativistic core potentials, and there is no other relativity, no spin–orbit coupling and no counterpoise correction. The second continuum is C-PCM, with 1.2 times the van der Waals radii (1.32 Å for H, and at least 2.4 Å for metals) and no surface tensions. The values in a vacuum are on the same structures. There most ions with two or more negative charges don't bind their last electrons, which only the basis holds in. CCSD(T) is a composite estimate of its basis limit in a vacuum, with ωB97M-V's solvation energy added: Hartree–Fock in quadruple zeta, MP2's correlation extrapolated from triple and quadruple zeta (both by PySCF), and Psi4's DLPNO-CCSD(T) less its local MP2 in triple zeta, with its normal cut-offs, but for a tight one on pairs and looser ones on triples. The bases are jun-cc-pV(n+d)Z for H, B to F and Al to Cl, cc-pwCVnZ for the d block, and aug-cc-pwCVnZ less its highest diffuse shell for the heavier p block, with core potentials from Cu on. The d block's outer cores and the heavier p block's d shells are correlated, and other cores are frozen. On 14 small reactions of ours, the local approximation was 0.014 eV (0.6% of their mean size) from canonical CCSD(T) on average, and at most 0.04 eV (3%), and bound every complex a little too weakly.", "charges_and_bond_orders": "Charges, Wiberg's bond orders (both in intrinsic atomic orbitals) and frontier levels are ωB97M-V's in SMD. Atoms are numbered by their lines in that point's own structure, and angles are in degrees.", "free_energies": "A free energy adds to each method's energy the zero-point and thermal terms of a rigid rotor and harmonic oscillator, with Grimme's free-rotor entropy for soft modes, at 1 mol/L. Each state is the lowest arrangement that was found for it, with no symmetry number or entropy of conformers, so values are for one bond. Changes of conformer and of hydrogen bonds, the moves of protons away from an intermediate's centre or within the reactants' and products' complexes, and a metal's uptake of water are all taken to be fast.", "barriers_and_rates": "The barrier is the largest rise in free energy along the path, from the separate reactants, their complex, or any intermediate that is reached before that rise's top. B3LYP-D4, with estimated thermal terms, judges which minima off the path are so reached. But where such a minimum seemed deep enough to raise the barrier, and its way in lay within about 30 kJ/mol of that top, ωB97M-V at 25 °C settles it for all methods. Every method's barrier is along the path that is lowest by ωB97M-V, which needn't be its own lowest. Rates are Eyring's, with no tunnelling or recrossing. The continuum is that of pure water at 25 °C at every temperature, which is a rough stand-in for a hot or concentrated bath, and its own entropy is counted in the energy. Bringing molecules together costs a gas's entropy here, so a barrier from the separate reactants probably grows too fast with temperature, by roughly 15 kJ/mol in 100 K, and these rates give no reliable activation energy."}, "known_errors": "These calculations missed their check against measurements, in every method. On 31 measured rates of molecules in water, ωB97M-V's barriers are 13 kJ/mol (17%) off on average, which is over a hundredfold in rate. It orders 49 of 53 clearly different pairs of molecules' rates rightly, but its differences are about as far off as the measured ones are large. Against 19 etch rates of Si, Ge and their compounds, each taken as one site's barrier, it's 27 kJ/mol (30%) off, and orders only 16 of 21 clear pairs rightly, so it doesn't predict selectivities. Its 22 activation energies are 30 kJ/mol (51%) too low on average. No molecule tested an oxidation, fluoride's attack on Si, or any bond of Si or Ge but Si–O, and nothing tested HfO₂, ZrO₂, a low-k film or any III–V compound but AlN. For metals, ωB97M-V's barriers are 15 kJ/mol (29%) too low on average for eight exchanges on dissolved Al and Ga. Against nine etch rates of metals' oxides they are 44 (54%) too low, and order only 8 of 14 clear pairs rightly. In our own tests, three new searches in place of the one, with an earlier and less thorough way of following them up, moved 102 barriers by 4 kJ/mol (6%) on average, 13 of them by over 10, and by at most 26. Converging and vibrating the structures again in a triple-zeta basis on every atom moved 21 smaller cases' barriers by 1.2 kJ/mol (1.4%) on average, and by at most 4. The forces leave out the grid's response. Adding it, on a finer grid, moved 34 structures' free energies by 0.3 kJ/mol on average (0.4% of a typical barrier), and by at most 3.", "separate_reactants": {"about": "The zero of every level is the cluster alone at 1 mol/L, and the etchant together with its waters at 1 mol/L, each in the continuum. Its metal has taken up no more water there, so the other levels include any that it then binds.", "cluster": {"centre": "Nb6", "centre's_charge": 1.92, "centre's_neighbours": [{"atoms": "Nb6–O5", "group": "O(Nb), which leaves", "length_ang": 1.918, "bond_order": 0.84, "charge": -0.82, "hydrogen_bonds_accepted": 0}, {"atoms": "Nb6–O7", "group": "O", "length_ang": 1.73, "bond_order": 1.8, "charge": -0.72, "hydrogen_bonds_accepted": 0, "angle_from_the_leaving_atom": 108}, {"atoms": "Nb6–O8", "group": "OH", "length_ang": 1.916, "bond_order": 0.9, "charge": -0.81, "hydrogen_bonds_accepted": 0, "angle_from_the_leaving_atom": 110}, {"atoms": "Nb6–O9", "group": "OH", "length_ang": 1.917, "bond_order": 0.9, "charge": -0.81, "hydrogen_bonds_accepted": 0, "angle_from_the_leaving_atom": 110}], "highest_filled_eV": -11.286, "lowest_empty_eV": 0.544}, "etchant_with_its_waters": {"molecules": "H₂O₂ + 3 H₂O", "highest_filled_eV": -10.452}}, "mechanism": "binding first: the metal takes a new group, beside its waters or in place of one, and the bond breaks afterwards", "lowest_path_found": [{"point": "the reactants' complex", "molecules": "Nb₂H₁₀O₁₀ + H₂O₂", "free_energy_at_25_C_kJ_per_mol": {"ωB97M-V": -22.1, "PBE0-D3(BJ)": -7.7, "r²SCAN-D4": -26.4, "LC-ωPBE-D3(BJ)": -16.6, "ωB97M-V in C-PCM": -30.2}, "energy_without_thermal_terms_by_ωB97M-V_kJ_per_mol": -111.9, "centre": "Nb6", "centre's_charge": 1.81, "centre's_neighbours": [{"atoms": "Nb6–O5", "group": "O(Nb), which leaves", "length_ang": 1.979, "bond_order": 0.71, "charge": -0.82, "hydrogen_bonds_accepted": 0}, {"atoms": "Nb6–O7", "group": "O", "length_ang": 1.737, "bond_order": 1.83, "charge": -0.69, "hydrogen_bonds_accepted": 0, "angle_from_the_leaving_atom": 101}, {"atoms": "Nb6–O8", "group": "OH", "length_ang": 1.972, "bond_order": 0.79, "charge": -0.85, "hydrogen_bonds_accepted": 0, "angle_from_the_leaving_atom": 154}, {"atoms": "Nb6–O9", "group": "OH", "length_ang": 1.978, "bond_order": 0.73, "charge": -0.81, "hydrogen_bonds_accepted": 1, "angle_from_the_leaving_atom": 94}, {"atoms": "Nb6–O12", "group": "OH₂", "length_ang": 2.253, "bond_order": 0.31, "charge": -0.71, "hydrogen_bonds_accepted": 0, "angle_from_the_leaving_atom": 77}, {"atoms": "Nb6–O13", "group": "OH₂", "length_ang": 2.463, "bond_order": 0.17, "charge": -0.75, "hydrogen_bonds_accepted": 0, "angle_from_the_leaving_atom": 84}]}, {"point": "saddle 1", "what": "Between the two ends of its descents, Nb6–O11 forms.", "unstable_mode_per_cm": "52i", "that_mode_mostly_changes": ["Nb6–O11"], "free_energy_at_25_C_kJ_per_mol": {"ωB97M-V": -5.2, "PBE0-D3(BJ)": 14.7, "r²SCAN-D4": -4.9, "LC-ωPBE-D3(BJ)": -2.1, "ωB97M-V in C-PCM": -26.0}, "energy_without_thermal_terms_by_ωB97M-V_kJ_per_mol": -77.1, "centre": "Nb6", "centre's_charge": 1.88, "centre's_neighbours": [{"atoms": "Nb6–O5", "group": "OH(Nb), which leaves", "length_ang": 2.127, "bond_order": 0.44, "charge": -0.81, "hydrogen_bonds_accepted": 0}, {"atoms": "Nb6–O7", "group": "O", "length_ang": 1.744, "bond_order": 1.71, "charge": -0.7, "hydrogen_bonds_accepted": 1, "angle_from_the_leaving_atom": 97}, {"atoms": "Nb6–O8", "group": "OH", "length_ang": 1.927, "bond_order": 0.92, "charge": -0.79, "hydrogen_bonds_accepted": 0, "angle_from_the_leaving_atom": 158}, {"atoms": "Nb6–O9", "group": "OH", "length_ang": 1.956, "bond_order": 0.8, "charge": -0.85, "hydrogen_bonds_accepted": 0, "angle_from_the_leaving_atom": 84}, {"atoms": "Nb6–O11", "group": "OH(O)", "length_ang": 3.156, "bond_order": 0.04, "charge": -0.42, "hydrogen_bonds_accepted": 0, "angle_from_the_leaving_atom": 64}, {"atoms": "Nb6–O13", "group": "OH", "length_ang": 2.056, "bond_order": 0.54, "charge": -0.82, "hydrogen_bonds_accepted": 2, "angle_from_the_leaving_atom": 78}]}, {"point": "intermediate 1", "what": "an intermediate with the bond whole, and a new group other than water on the metal", "molecules": "Nb₂H₁₂O₁₂", "free_energy_at_25_C_kJ_per_mol": {"ωB97M-V": -12.0, "PBE0-D3(BJ)": 10.5, "r²SCAN-D4": -13.0, "LC-ωPBE-D3(BJ)": -7.9, "ωB97M-V in C-PCM": -33.8}, "energy_without_thermal_terms_by_ωB97M-V_kJ_per_mol": -91.6, "centre": "Nb6", "centre's_charge": 1.85, "centre's_neighbours": [{"atoms": "Nb6–O5", "group": "OH(Nb), which leaves", "length_ang": 2.142, "bond_order": 0.42, "charge": -0.82, "hydrogen_bonds_accepted": 0}, {"atoms": "Nb6–O7", "group": "O", "length_ang": 1.746, "bond_order": 1.72, "charge": -0.69, "hydrogen_bonds_accepted": 1, "angle_from_the_leaving_atom": 98}, {"atoms": "Nb6–O8", "group": "OH", "length_ang": 1.941, "bond_order": 0.87, "charge": -0.81, "hydrogen_bonds_accepted": 0, "angle_from_the_leaving_atom": 159}, {"atoms": "Nb6–O9", "group": "OH", "length_ang": 1.946, "bond_order": 0.85, "charge": -0.82, "hydrogen_bonds_accepted": 0, "angle_from_the_leaving_atom": 86}, {"atoms": "Nb6–O11", "group": "OH(O)", "length_ang": 2.606, "bond_order": 0.13, "charge": -0.4, "hydrogen_bonds_accepted": 0, "angle_from_the_leaving_atom": 76}, {"atoms": "Nb6–O13", "group": "OH", "length_ang": 2.072, "bond_order": 0.52, "charge": -0.82, "hydrogen_bonds_accepted": 2, "angle_from_the_leaving_atom": 78}]}, {"point": "saddle 2", "what": "Between the two ends of its descents, H26 moves from O11 to O14.", "unstable_mode_per_cm": "445i", "that_mode_mostly_changes": ["O11–H26", "O14–H26"], "free_energy_at_25_C_kJ_per_mol": {"ωB97M-V": -3.6, "PBE0-D3(BJ)": 19.1, "r²SCAN-D4": -7.9, "LC-ωPBE-D3(BJ)": -0.2, "ωB97M-V in C-PCM": -28.7}, "energy_without_thermal_terms_by_ωB97M-V_kJ_per_mol": -72.5, "centre": "Nb6", "centre's_charge": 1.84, "centre's_neighbours": [{"atoms": "Nb6–O5", "group": "OH(Nb), which leaves", "length_ang": 2.138, "bond_order": 0.43, "charge": -0.83, "hydrogen_bonds_accepted": 0}, {"atoms": "Nb6–O7", "group": "O", "length_ang": 1.733, "bond_order": 1.85, "charge": -0.67, "hydrogen_bonds_accepted": 0, "angle_from_the_leaving_atom": 93}, {"atoms": "Nb6–O8", "group": "OH", "length_ang": 1.957, "bond_order": 0.79, "charge": -0.79, "hydrogen_bonds_accepted": 1, "angle_from_the_leaving_atom": 91}, {"atoms": "Nb6–O9", "group": "OH₂", "length_ang": 2.246, "bond_order": 0.31, "charge": -0.71, "hydrogen_bonds_accepted": 0, "angle_from_the_leaving_atom": 80}, {"atoms": "Nb6–O11", "group": "O(O)", "length_ang": 2.336, "bond_order": 0.24, "charge": -0.48, "hydrogen_bonds_accepted": 1, "angle_from_the_leaving_atom": 79}, {"atoms": "Nb6–O13", "group": "OH", "length_ang": 1.938, "bond_order": 0.88, "charge": -0.81, "hydrogen_bonds_accepted": 0, "angle_from_the_leaving_atom": 158}], "other_changing_bonds": [{"atoms": "O11–H26", "length_ang": 1.207, "bond_order": 0.41}, {"atoms": "O14–H26", "length_ang": 1.194, "bond_order": 0.43}]}, {"point": "intermediate 2", "what": "an intermediate with the bond whole, and a new group other than water on the metal", "molecules": "Nb₂H₁₀O₁₁ + H₂O", "free_energy_at_25_C_kJ_per_mol": {"ωB97M-V": -25.1, "PBE0-D3(BJ)": -4.7, "r²SCAN-D4": -30.0, "LC-ωPBE-D3(BJ)": -18.6, "ωB97M-V in C-PCM": -53.2}, "energy_without_thermal_terms_by_ωB97M-V_kJ_per_mol": -103.3, "centre": "Nb6", "centre's_charge": 1.83, "centre's_neighbours": [{"atoms": "Nb6–O5", "group": "OH(Nb), which leaves", "length_ang": 2.342, "bond_order": 0.23, "charge": -0.85, "hydrogen_bonds_accepted": 0}, {"atoms": "Nb6–O3", "group": "OH", "length_ang": 1.937, "bond_order": 0.86, "charge": -0.82, "hydrogen_bonds_accepted": 0, "angle_from_the_leaving_atom": 78}, {"atoms": "Nb6–O7", "group": "O", "length_ang": 1.735, "bond_order": 1.84, "charge": -0.69, "hydrogen_bonds_accepted": 0, "angle_from_the_leaving_atom": 174}, {"atoms": "Nb6–O10", "group": "OH(O)", "length_ang": 2.216, "bond_order": 0.31, "charge": -0.39, "hydrogen_bonds_accepted": 0, "angle_from_the_leaving_atom": 82}, {"atoms": "Nb6–O11", "group": "O(O)", "length_ang": 2.015, "bond_order": 0.63, "charge": -0.48, "hydrogen_bonds_accepted": 0, "angle_from_the_leaving_atom": 85}, {"atoms": "Nb6–O13", "group": "OH", "length_ang": 2.003, "bond_order": 0.66, "charge": -0.81, "hydrogen_bonds_accepted": 2, "angle_from_the_leaving_atom": 78}]}, {"point": "saddle 3", "what": "Between the two ends of its descents, Nb6–O10 goes from 2.19 to 2.05 Å and H16 moves from O10 to O4.", "unstable_mode_per_cm": "534i", "that_mode_mostly_changes": ["O4–H16", "O10–H16"], "free_energy_at_25_C_kJ_per_mol": {"ωB97M-V": -21.2, "PBE0-D3(BJ)": -5.0, "r²SCAN-D4": -32.3, "LC-ωPBE-D3(BJ)": -16.5, "ωB97M-V in C-PCM": -48.2}, "energy_without_thermal_terms_by_ωB97M-V_kJ_per_mol": -88.0, "centre": "Nb6", "centre's_charge": 1.81, "centre's_neighbours": [{"atoms": "Nb6–O5", "group": "OH(Nb), which leaves", "length_ang": 2.453, "bond_order": 0.17, "charge": -0.81, "hydrogen_bonds_accepted": 0}, {"atoms": "Nb6–O7", "group": "O", "length_ang": 1.735, "bond_order": 1.83, "charge": -0.7, "hydrogen_bonds_accepted": 0, "angle_from_the_leaving_atom": 175}, {"atoms": "Nb6–O8", "group": "OH", "length_ang": 1.989, "bond_order": 0.7, "charge": -0.83, "hydrogen_bonds_accepted": 1, "angle_from_the_leaving_atom": 77}, {"atoms": "Nb6–O10", "group": "OH(O)", "length_ang": 2.126, "bond_order": 0.41, "charge": -0.43, "hydrogen_bonds_accepted": 0, "angle_from_the_leaving_atom": 81}, {"atoms": "Nb6–O11", "group": "O(O)", "length_ang": 2.011, "bond_order": 0.64, "charge": -0.51, "hydrogen_bonds_accepted": 0, "angle_from_the_leaving_atom": 83}, {"atoms": "Nb6–O13", "group": "OH", "length_ang": 1.953, "bond_order": 0.81, "charge": -0.85, "hydrogen_bonds_accepted": 0, "angle_from_the_leaving_atom": 75}], "other_changing_bonds": [{"atoms": "O4–H16", "length_ang": 1.24, "bond_order": 0.38}, {"atoms": "O10–H16", "length_ang": 1.173, "bond_order": 0.45}]}, {"point": "intermediate 3", "what": "an intermediate with the bond whole, and a new group other than water on the metal", "molecules": "Nb₂H₁₂O₁₂", "free_energy_at_25_C_kJ_per_mol": {"ωB97M-V": -54.5, "PBE0-D3(BJ)": -30.3, "r²SCAN-D4": -61.8, "LC-ωPBE-D3(BJ)": -49.0, "ωB97M-V in C-PCM": -80.0}, "energy_without_thermal_terms_by_ωB97M-V_kJ_per_mol": -131.1, "centre": "Nb6", "centre's_charge": 1.76, "centre's_neighbours": [{"atoms": "Nb6–O5", "group": "OH(Nb), which leaves", "length_ang": 2.162, "bond_order": 0.4, "charge": -0.82, "hydrogen_bonds_accepted": 0}, {"atoms": "Nb6–O7", "group": "OH", "length_ang": 2.028, "bond_order": 0.62, "charge": -0.83, "hydrogen_bonds_accepted": 1, "angle_from_the_leaving_atom": 79}, {"atoms": "Nb6–O8", "group": "O", "length_ang": 1.757, "bond_order": 1.66, "charge": -0.72, "hydrogen_bonds_accepted": 1, "angle_from_the_leaving_atom": 94}, {"atoms": "Nb6–O9", "group": "OH₂", "length_ang": 2.418, "bond_order": 0.18, "charge": -0.74, "hydrogen_bonds_accepted": 0, "angle_from_the_leaving_atom": 74}, {"atoms": "Nb6–O10", "group": "O(O)", "length_ang": 1.99, "bond_order": 0.71, "charge": -0.49, "hydrogen_bonds_accepted": 0, "angle_from_the_leaving_atom": 156}, {"atoms": "Nb6–O11", "group": "O(O)", "length_ang": 1.982, "bond_order": 0.74, "charge": -0.48, "hydrogen_bonds_accepted": 0, "angle_from_the_leaving_atom": 147}, {"atoms": "Nb6–O13", "group": "OH₂", "length_ang": 2.264, "bond_order": 0.29, "charge": -0.7, "hydrogen_bonds_accepted": 0, "angle_from_the_leaving_atom": 74}]}, {"point": "held point 1", "what": "No clearly lower saddle was found for this part, in which Nb6–O5 breaks. So B3LYP-D4 held that bond at a series of lengths, and relaxed each structure from its neighbour, starting from an arrangement that the learned potential had searched for. This is that scan's highest point.", "scan's_lengths_ang": [2.39, 2.54, 2.69, 2.85, 3.02, 3.18, 3.34, 3.5, 3.66], "scan's_B3LYP-D4_energies_above_a_minimum_with_the_bond_whole_kJ_per_mol": [25.8, 25.8, 28.7, 32.3, 34.9, 36.7, 37.8, 38.2, 37.8], "free_energy_at_25_C_kJ_per_mol": {"ωB97M-V": -18.0, "PBE0-D3(BJ)": 1.2, "r²SCAN-D4": -27.7, "LC-ωPBE-D3(BJ)": -11.9, "ωB97M-V in C-PCM": -35.2}, "energy_without_thermal_terms_by_ωB97M-V_kJ_per_mol": -89.2, "centre": "Nb6", "centre's_charge": 1.78, "centre's_neighbours": [{"atoms": "Nb6–O5", "group": "OH(Nb), which leaves", "length_ang": 3.5, "bond_order": 0, "charge": -0.81, "hydrogen_bonds_accepted": 0}, {"atoms": "Nb6–O7", "group": "OH", "length_ang": 1.998, "bond_order": 0.66, "charge": -0.84, "hydrogen_bonds_accepted": 1, "angle_from_the_leaving_atom": 67}, {"atoms": "Nb6–O8", "group": "O", "length_ang": 1.739, "bond_order": 1.77, "charge": -0.73, "hydrogen_bonds_accepted": 0, "angle_from_the_leaving_atom": 176}, {"atoms": "Nb6–O9", "group": "OH₂", "length_ang": 2.257, "bond_order": 0.3, "charge": -0.69, "hydrogen_bonds_accepted": 0, "angle_from_the_leaving_atom": 96}, {"atoms": "Nb6–O10", "group": "O(O)", "length_ang": 1.985, "bond_order": 0.72, "charge": -0.49, "hydrogen_bonds_accepted": 0, "angle_from_the_leaving_atom": 66}, {"atoms": "Nb6–O11", "group": "O(O)", "length_ang": 1.974, "bond_order": 0.74, "charge": -0.48, "hydrogen_bonds_accepted": 0, "angle_from_the_leaving_atom": 70}, {"atoms": "Nb6–O13", "group": "OH₂", "length_ang": 2.178, "bond_order": 0.38, "charge": -0.71, "hydrogen_bonds_accepted": 0, "angle_from_the_leaving_atom": 83}], "other_imaginary_modes_counted_as_real_per_cm": ["12i"]}, {"point": "the products' complex", "molecules": "NbH₈O₆⁺ + NbH₄O₆⁻", "free_energy_at_25_C_kJ_per_mol": {"ωB97M-V": -26.2, "PBE0-D3(BJ)": -8.0, "r²SCAN-D4": -36.7, "LC-ωPBE-D3(BJ)": -19.1, "ωB97M-V in C-PCM": -50.3}, "energy_without_thermal_terms_by_ωB97M-V_kJ_per_mol": -96.7, "centre": "Nb6", "centre's_charge": 1.82, "centre's_neighbours": [{"atoms": "Nb6–O5", "group": "OH₂(Nb), which leaves", "length_ang": 4.165, "bond_order": 0, "charge": -0.72, "hydrogen_bonds_accepted": 0}, {"atoms": "Nb6–O7", "group": "OH", "length_ang": 1.954, "bond_order": 0.81, "charge": -0.85, "hydrogen_bonds_accepted": 0}, {"atoms": "Nb6–O8", "group": "O", "length_ang": 1.758, "bond_order": 1.64, "charge": -0.73, "hydrogen_bonds_accepted": 1}, {"atoms": "Nb6–O9", "group": "OH₂", "length_ang": 2.515, "bond_order": 0.15, "charge": -0.75, "hydrogen_bonds_accepted": 0}, {"atoms": "Nb6–O10", "group": "O(O)", "length_ang": 2.028, "bond_order": 0.57, "charge": -0.49, "hydrogen_bonds_accepted": 1}, {"atoms": "Nb6–O11", "group": "O(O)", "length_ang": 2.032, "bond_order": 0.56, "charge": -0.49, "hydrogen_bonds_accepted": 1}, {"atoms": "Nb6–O13", "group": "OH", "length_ang": 1.952, "bond_order": 0.82, "charge": -0.84, "hydrogen_bonds_accepted": 0}]}], "barrier": {"at_25_C_kJ_per_mol": {"ωB97M-V": 36.4, "PBE0-D3(BJ)": 31.4, "r²SCAN-D4": 34.2, "LC-ωPBE-D3(BJ)": 37.0, "ωB97M-V in C-PCM": 44.8}, "range_over_the_methods_kJ_per_mol": 13.4, "that_range_as_percent_of_ωB97M-V's_barrier": 37, "by_ωB97M-V_it_runs": "from intermediate 3 to held point 1", "its_parts_by_ωB97M-V_kJ_per_mol": {"energy_in_a_vacuum": 70.1, "the_continuum": -28.2, "zero_point_energy": -3.5, "thermal_enthalpy": -0.1, "minus_T_times_entropy": -1.9}, "the_same_rise_by_the_structures'_B3LYP-D4_kJ_per_mol": 32.8}, "rates": [{"celsius": 25, "barrier_by_ωB97M-V_kJ_per_mol": 36.4, "log10_of_the_rate_per_second_with_1_mol_per_L_of_etchant": {"ωB97M-V": 6.4, "PBE0-D3(BJ)": 7.3, "r²SCAN-D4": 6.8, "LC-ωPBE-D3(BJ)": 6.3, "ωB97M-V in C-PCM": 4.9}}, {"celsius": 80, "barrier_by_ωB97M-V_kJ_per_mol": 36.5, "log10_of_the_rate_per_second_with_1_mol_per_L_of_etchant": {"ωB97M-V": 7.5, "PBE0-D3(BJ)": 8.2, "r²SCAN-D4": 7.8, "LC-ωPBE-D3(BJ)": 7.4, "ωB97M-V in C-PCM": 6.2}}], "another_path": {"mechanism": "binding first: the metal takes a new group, beside its waters or in place of one, and the bond breaks afterwards", "points": ["the reactants' complex", "saddle 1", "intermediate 1", "saddle 2", "intermediate 2", "saddle 3", "intermediate 3", {"point": "saddle 4", "what": "Between the two ends of its descents, H18 moves from O9 to O13 and H24 moves from O5 to O9.", "unstable_mode_per_cm": "658i", "that_mode_mostly_changes": ["O5–H24", "O9–H24"], "free_energy_at_25_C_kJ_per_mol": {"ωB97M-V": -3.4, "PBE0-D3(BJ)": 3.3, "r²SCAN-D4": -33.7, "LC-ωPBE-D3(BJ)": -2.5, "ωB97M-V in C-PCM": -25.5}, "energy_without_thermal_terms_by_ωB97M-V_kJ_per_mol": -76.2, "centre": "Nb6", "centre's_charge": 1.84, "centre's_neighbours": [{"atoms": "Nb6–O5", "group": "O(Nb), which leaves", "length_ang": 1.975, "bond_order": 0.75, "charge": -0.83, "hydrogen_bonds_accepted": 1}, {"atoms": "Nb6–O4", "group": "OH₂", "length_ang": 2.267, "bond_order": 0.3, "charge": -0.71, "hydrogen_bonds_accepted": 0, "angle_from_the_leaving_atom": 85}, {"atoms": "Nb6–O7", "group": "OH", "length_ang": 1.927, "bond_order": 0.91, "charge": -0.78, "hydrogen_bonds_accepted": 0, "angle_from_the_leaving_atom": 156}, {"atoms": "Nb6–O10", "group": "O(O)", "length_ang": 1.958, "bond_order": 0.8, "charge": -0.44, "hydrogen_bonds_accepted": 0, "angle_from_the_leaving_atom": 103}, {"atoms": "Nb6–O11", "group": "O(O)", "length_ang": 1.959, "bond_order": 0.8, "charge": -0.44, "hydrogen_bonds_accepted": 0, "angle_from_the_leaving_atom": 98}, {"atoms": "Nb6–O12", "group": "OH₂", "length_ang": 2.279, "bond_order": 0.3, "charge": -0.73, "hydrogen_bonds_accepted": 0, "angle_from_the_leaving_atom": 77}, {"atoms": "Nb6–O13", "group": "OH", "length_ang": 2.029, "bond_order": 0.66, "charge": -0.83, "hydrogen_bonds_accepted": 1, "angle_from_the_leaving_atom": 90}], "other_changing_bonds": [{"atoms": "O5–H24", "length_ang": 1.297, "bond_order": 0.33}, {"atoms": "O9–H18", "length_ang": 1.021, "bond_order": 0.66}, {"atoms": "O9–H24", "length_ang": 1.145, "bond_order": 0.48}, {"atoms": "O13–H18", "length_ang": 1.602, "bond_order": 0.16}]}, {"point": "intermediate 4", "what": "an intermediate with the bond whole, and a new group other than water on the metal", "molecules": "Nb₂H₁₂O₁₂", "free_energy_at_25_C_kJ_per_mol": {"ωB97M-V": -67.6, "PBE0-D3(BJ)": -45.5, "r²SCAN-D4": -82.2, "LC-ωPBE-D3(BJ)": -59.8, "ωB97M-V in C-PCM": -101.7}, "energy_without_thermal_terms_by_ωB97M-V_kJ_per_mol": -145.0, "centre": "Nb6", "centre's_charge": 1.83, "centre's_neighbours": [{"atoms": "Nb6–O5", "group": "O(Nb), which leaves", "length_ang": 1.923, "bond_order": 0.86, "charge": -0.78, "hydrogen_bonds_accepted": 0}, {"atoms": "Nb6–O7", "group": "OH", "length_ang": 1.942, "bond_order": 0.86, "charge": -0.81, "hydrogen_bonds_accepted": 0, "angle_from_the_leaving_atom": 154}, {"atoms": "Nb6–O8", "group": "OH₂", "length_ang": 2.286, "bond_order": 0.29, "charge": -0.73, "hydrogen_bonds_accepted": 0, "angle_from_the_leaving_atom": 80}, {"atoms": "Nb6–O9", "group": "OH₂", "length_ang": 2.313, "bond_order": 0.26, "charge": -0.7, "hydrogen_bonds_accepted": 0, "angle_from_the_leaving_atom": 79}, {"atoms": "Nb6–O10", "group": "O(O)", "length_ang": 1.957, "bond_order": 0.8, "charge": -0.45, "hydrogen_bonds_accepted": 0, "angle_from_the_leaving_atom": 104}, {"atoms": "Nb6–O11", "group": "O(O)", "length_ang": 1.97, "bond_order": 0.77, "charge": -0.46, "hydrogen_bonds_accepted": 0, "angle_from_the_leaving_atom": 97}, {"atoms": "Nb6–O13", "group": "OH", "length_ang": 2.003, "bond_order": 0.7, "charge": -0.82, "hydrogen_bonds_accepted": 1, "angle_from_the_leaving_atom": 94}]}, {"point": "saddle 5", "what": "Between the two ends of its descents, Nb6–O5 breaks.", "unstable_mode_per_cm": "75i", "that_mode_mostly_changes": ["O5–Nb6"], "free_energy_at_25_C_kJ_per_mol": {"ωB97M-V": -17.5, "PBE0-D3(BJ)": -0.3, "r²SCAN-D4": -31.0, "LC-ωPBE-D3(BJ)": -10.9, "ωB97M-V in C-PCM": -38.7}, "energy_without_thermal_terms_by_ωB97M-V_kJ_per_mol": -96.0, "centre": "Nb6", "centre's_charge": 1.77, "centre's_neighbours": [{"atoms": "Nb6–O5", "group": "O(Nb), which leaves", "length_ang": 3.133, "bond_order": 0.04, "charge": -0.68, "hydrogen_bonds_accepted": 1}, {"atoms": "Nb6–O3", "group": "OH₂", "length_ang": 2.256, "bond_order": 0.3, "charge": -0.69, "hydrogen_bonds_accepted": 0, "angle_from_the_leaving_atom": 89}, {"atoms": "Nb6–O7", "group": "O", "length_ang": 1.733, "bond_order": 1.81, "charge": -0.71, "hydrogen_bonds_accepted": 0, "angle_from_the_leaving_atom": 168}, {"atoms": "Nb6–O8", "group": "OH₂", "length_ang": 2.189, "bond_order": 0.37, "charge": -0.71, "hydrogen_bonds_accepted": 0, "angle_from_the_leaving_atom": 81}, {"atoms": "Nb6–O10", "group": "O(O)", "length_ang": 2.023, "bond_order": 0.61, "charge": -0.47, "hydrogen_bonds_accepted": 1, "angle_from_the_leaving_atom": 81}, {"atoms": "Nb6–O11", "group": "O(O)", "length_ang": 1.994, "bond_order": 0.69, "charge": -0.49, "hydrogen_bonds_accepted": 0, "angle_from_the_leaving_atom": 83}, {"atoms": "Nb6–O13", "group": "OH", "length_ang": 1.969, "bond_order": 0.76, "charge": -0.88, "hydrogen_bonds_accepted": 0, "angle_from_the_leaving_atom": 61}]}, "the products' complex"], "barrier_at_25_C_kJ_per_mol": {"ωB97M-V": 51.0, "PBE0-D3(BJ)": 45.2, "r²SCAN-D4": 51.2, "LC-ωPBE-D3(BJ)": 48.9, "ωB97M-V in C-PCM": 63.0}}, "other_minima": [{"point": "intermediate 5", "what": "an intermediate with the bond whole, and a new group other than water on the metal", "molecules": "Nb₂H₁₂O₁₂", "free_energy_at_25_C_kJ_per_mol": {"ωB97M-V": -32.2, "PBE0-D3(BJ)": -8.8, "r²SCAN-D4": -34.3, "LC-ωPBE-D3(BJ)": -24.9, "ωB97M-V in C-PCM": -58.1}, "energy_without_thermal_terms_by_ωB97M-V_kJ_per_mol": -112.7, "centre": "Nb6", "centre's_charge": 1.8, "centre's_neighbours": [{"atoms": "Nb6–O5", "group": "O(Nb), which leaves", "length_ang": 1.915, "bond_order": 0.87, "charge": -0.77, "hydrogen_bonds_accepted": 0}, {"atoms": "Nb6–O7", "group": "O", "length_ang": 1.738, "bond_order": 1.8, "charge": -0.7, "hydrogen_bonds_accepted": 0, "angle_from_the_leaving_atom": 104}, {"atoms": "Nb6–O8", "group": "OH", "length_ang": 1.957, "bond_order": 0.82, "charge": -0.84, "hydrogen_bonds_accepted": 0, "angle_from_the_leaving_atom": 99}, {"atoms": "Nb6–O9", "group": "OH", "length_ang": 2.025, "bond_order": 0.61, "charge": -0.83, "hydrogen_bonds_accepted": 2, "angle_from_the_leaving_atom": 94}, {"atoms": "Nb6–O11", "group": "OH(O)", "length_ang": 2.531, "bond_order": 0.15, "charge": -0.42, "hydrogen_bonds_accepted": 0, "angle_from_the_leaving_atom": 85}, {"atoms": "Nb6–O13", "group": "OH₂", "length_ang": 2.295, "bond_order": 0.26, "charge": -0.71, "hydrogen_bonds_accepted": 0, "angle_from_the_leaving_atom": 162}]}], "ways_into_side_wells": [{"from": "the reactants' complex", "to": "intermediate 5", "point": "saddle 6", "what": "Between the two ends of its descents, Nb6–O11 forms.", "unstable_mode_per_cm": "61i", "that_mode_mostly_changes": ["Nb6–O11"], "free_energy_at_25_C_kJ_per_mol": {"ωB97M-V": -2.0, "PBE0-D3(BJ)": 20.2, "r²SCAN-D4": -1.4, "LC-ωPBE-D3(BJ)": 7.2, "ωB97M-V in C-PCM": -27.2}, "energy_without_thermal_terms_by_ωB97M-V_kJ_per_mol": -75.3, "centre": "Nb6", "centre's_charge": 1.85, "centre's_neighbours": [{"atoms": "Nb6–O5", "group": "O(Nb), which leaves", "length_ang": 1.886, "bond_order": 0.95, "charge": -0.82, "hydrogen_bonds_accepted": 0}, {"atoms": "Nb6–O7", "group": "OH", "length_ang": 1.948, "bond_order": 0.82, "charge": -0.84, "hydrogen_bonds_accepted": 0, "angle_from_the_leaving_atom": 125}, {"atoms": "Nb6–O8", "group": "O", "length_ang": 1.767, "bond_order": 1.6, "charge": -0.74, "hydrogen_bonds_accepted": 2, "angle_from_the_leaving_atom": 103}, {"atoms": "Nb6–O9", "group": "OH", "length_ang": 1.934, "bond_order": 0.87, "charge": -0.82, "hydrogen_bonds_accepted": 0, "angle_from_the_leaving_atom": 110}, {"atoms": "Nb6–O11", "group": "OH(O)", "length_ang": 2.929, "bond_order": 0.08, "charge": -0.42, "hydrogen_bonds_accepted": 0, "angle_from_the_leaving_atom": 74}, {"atoms": "Nb6–O13", "group": "OH₂", "length_ang": 2.461, "bond_order": 0.17, "charge": -0.74, "hydrogen_bonds_accepted": 0, "angle_from_the_leaving_atom": 78}]}, {"from": "intermediate 3", "to": "an intermediate with the bond whole, and a new group other than water on the metal", "point": "saddle 7", "what": "Between the two ends of its descents, Nb6–O11 goes from 2.02 to 2.25 Å, H18 moves from O9 to O11 and H24 moves from O5 to O9.", "unstable_mode_per_cm": "212i", "that_mode_mostly_changes": ["O5–H24", "O11–H18"], "free_energy_at_25_C_kJ_per_mol": {"ωB97M-V": 19.6, "PBE0-D3(BJ)": 31.5, "r²SCAN-D4": 0.7, "LC-ωPBE-D3(BJ)": 23.7, "ωB97M-V in C-PCM": 0.7}, "energy_without_thermal_terms_by_ωB97M-V_kJ_per_mol": -53.1, "centre": "Nb6", "centre's_charge": 1.81, "centre's_neighbours": [{"atoms": "Nb6–O5", "group": "O(Nb), which leaves", "length_ang": 2.368, "bond_order": 0.23, "charge": -0.82, "hydrogen_bonds_accepted": 1}, {"atoms": "Nb6–O7", "group": "O", "length_ang": 1.741, "bond_order": 1.8, "charge": -0.72, "hydrogen_bonds_accepted": 0, "angle_from_the_leaving_atom": 171}, {"atoms": "Nb6–O8", "group": "OH", "length_ang": 2.011, "bond_order": 0.65, "charge": -0.84, "hydrogen_bonds_accepted": 1, "angle_from_the_leaving_atom": 77}, {"atoms": "Nb6–O10", "group": "O(O)", "length_ang": 2.0, "bond_order": 0.66, "charge": -0.52, "hydrogen_bonds_accepted": 0, "angle_from_the_leaving_atom": 86}, {"atoms": "Nb6–O11", "group": "O(O)", "length_ang": 2.075, "bond_order": 0.51, "charge": -0.49, "hydrogen_bonds_accepted": 1, "angle_from_the_leaving_atom": 85}, {"atoms": "Nb6–O13", "group": "OH", "length_ang": 1.999, "bond_order": 0.68, "charge": -0.84, "hydrogen_bonds_accepted": 1, "angle_from_the_leaving_atom": 78}], "other_changing_bonds": [{"atoms": "O5–H24", "length_ang": 1.393, "bond_order": 0.26}, {"atoms": "O9–H18", "length_ang": 1.063, "bond_order": 0.59}, {"atoms": "O9–H24", "length_ang": 1.084, "bond_order": 0.56}, {"atoms": "O11–H18", "length_ang": 1.444, "bond_order": 0.24}]}, {"from": "an intermediate with the bond whole, and a new group other than water on the metal", "to": "intermediate 5", "point": "saddle 8", "what": "Between the two ends of its descents, H26 moves from O14 to O11.", "unstable_mode_per_cm": "645i", "that_mode_mostly_changes": ["O14–H26", "O11–H26"], "free_energy_at_25_C_kJ_per_mol": {"ωB97M-V": -15.6, "PBE0-D3(BJ)": 3.6, "r²SCAN-D4": -30.7, "LC-ωPBE-D3(BJ)": -11.6, "ωB97M-V in C-PCM": -45.8}, "energy_without_thermal_terms_by_ωB97M-V_kJ_per_mol": -77.2, "centre": "Nb6", "centre's_charge": 1.81, "centre's_neighbours": [{"atoms": "Nb6–O5", "group": "O(Nb), which leaves", "length_ang": 2.064, "bond_order": 0.52, "charge": -0.73, "hydrogen_bonds_accepted": 0}, {"atoms": "Nb6–O7", "group": "OH", "length_ang": 1.939, "bond_order": 0.86, "charge": -0.82, "hydrogen_bonds_accepted": 0, "angle_from_the_leaving_atom": 89}, {"atoms": "Nb6–O8", "group": "OH₂", "length_ang": 2.325, "bond_order": 0.24, "charge": -0.74, "hydrogen_bonds_accepted": 0, "angle_from_the_leaving_atom": 78}, {"atoms": "Nb6–O9", "group": "O", "length_ang": 1.747, "bond_order": 1.75, "charge": -0.7, "hydrogen_bonds_accepted": 1, "angle_from_the_leaving_atom": 99}, {"atoms": "Nb6–O11", "group": "OH(O)", "length_ang": 2.264, "bond_order": 0.32, "charge": -0.46, "hydrogen_bonds_accepted": 0, "angle_from_the_leaving_atom": 82}, {"atoms": "Nb6–O13", "group": "OH", "length_ang": 1.951, "bond_order": 0.84, "charge": -0.83, "hydrogen_bonds_accepted": 0, "angle_from_the_leaving_atom": 158}], "other_changing_bonds": [{"atoms": "O11–H26", "length_ang": 1.195, "bond_order": 0.43}, {"atoms": "O14–H26", "length_ang": 1.222, "bond_order": 0.41}]}], "net_reaction": {"about": "That bond's reaction with the neutral reagent, between separate molecules in the continuum with no explicit water, each at 1 mol/L but for water, which is pure. Against eight measured equilibria, ωB97M-V's net reactions are 28 kJ/mol (109%) too favourable for the four in which HF replaces a borate's OH, and 6 (47%) off on average for the rest.", "smiles": "OO + [O]=[Nb]([OH])([OH])[O][Nb](=[O])([OH])[OH] >> [O]=[Nb]([OH])([OH])[OH] + [O]=[Nb]([OH])([OH])[O]O", "free_energy_at_25_C_kJ_per_mol": {"ωB97M-V": 17.2, "PBE0-D3(BJ)": 19.6, "r²SCAN-D4": 11.1, "LC-ωPBE-D3(BJ)": 22.4, "CCSD(T)": 25.0, "ωB97M-V in C-PCM": 17.7}, "energy_without_thermal_terms_by_ωB97M-V_kJ_per_mol": 26.1}, "other_saddles_or_held_points": {"about": "These are the structures' own B3LYP-D4 energies, with no thermal terms, above the reactants' complex. None is on the paths above.", "list": [{"between": ["intermediate 2", "an intermediate with the bond whole, and a new group other than water on the metal"], "is_a_saddle": true, "energy_kJ_per_mol": 64.0, "changing_bonds_ang": ["O–H 1.73", "O–H 1.40", "O–H 1.09"]}, {"between": ["the products' complex", "an intermediate with the bond whole, and a new group other than water on the metal"], "is_a_saddle": true, "energy_kJ_per_mol": 75.6, "changing_bonds_ang": ["O–Nb 3.07"]}]}, "starts_in_the_search": 7781, "doubts": ["Some of these results are doubtful; see the notes after them."], "series": ["MO(OH)₂–OMO(OH)₂, in which what changes is the element M", "NbO(OH)₂–ONbO(OH)₂ with each etchant"], "structures_ang": {"the separate cluster": ["O -0.742 1.540 -2.140", "Nb -0.980 1.548 -0.426", "O -2.856 1.483 -0.040", "O -0.230 3.146 0.318", "O -0.106 0.009 0.311", "Nb 1.027 -1.538 0.325", "O 2.045 -1.480 -1.072", "O -0.034 -3.133 0.275", "O 2.109 -1.538 1.907", "H -3.551 1.402 -0.714", "H 0.262 3.809 -0.194", "H -0.025 -3.774 -0.455", "H 3.079 -1.475 1.905"], "the reactants' complex": ["O 2.300 -1.116 2.552", "Nb 0.904 -0.677 1.614", "O 1.489 1.535 1.942", "O 0.120 -2.422 1.128", "O 1.312 -0.261 -0.189", "Nb 0.498 -0.144 -1.989", "O 1.915 -0.075 -2.991", "O -0.776 -0.667 -3.401", "O 0.002 1.761 -1.798", "O -1.734 1.894 0.998", "O -0.597 2.697 0.616", "O 0.373 -2.347 -1.536", "O -1.622 -0.291 -0.745", "O -0.663 0.020 2.596", "H 2.347 1.781 1.559", "H 0.364 -3.234 1.599", "H -1.673 -0.912 -3.129", "H 0.466 2.423 -2.334", "H 0.814 2.107 1.494", "H -1.357 1.279 1.692", "H -1.771 0.482 -0.154", "H -0.302 -2.854 -2.015", "H -1.683 -1.070 -0.170", "H 0.252 -2.540 -0.563", "H -0.587 0.263 3.533", "H -0.389 2.367 -0.311"], "saddle 1": ["O -1.050 -1.860 2.388", "Nb -1.108 -1.805 0.658", "O -2.901 -2.501 0.358", "O -2.109 0.159 0.435", "O 0.529 -0.483 0.425", "Nb 1.265 1.002 -0.909", "O 0.702 0.274 -2.391", "O 1.984 2.697 -1.478", "O 3.019 0.271 -0.449", "O 0.493 2.279 2.466", "O 1.694 1.542 2.170", "O -1.180 -1.562 -1.736", "O -0.332 1.968 -0.044", "O -0.037 -3.376 0.261", "H -3.301 -2.484 -0.525", "H -1.501 0.941 0.219", "H 2.294 3.391 -0.874", "H 3.134 -0.668 -0.235", "H 0.042 2.256 1.574", "H -2.878 0.205 -0.154", "H -1.120 -2.380 -2.253", "H -0.500 -0.948 -2.109", "H -0.596 2.799 -0.468", "H 0.955 -0.340 1.289", "H 0.144 -3.622 -0.660", "H 2.359 2.244 2.043"], "intermediate 1": ["O -1.221 -1.990 2.418", "Nb -1.184 -1.882 0.689", "O -2.946 -2.603 0.278", "O -2.182 0.066 0.444", "O 0.449 -0.543 0.533", "Nb 1.222 0.969 -0.772", "O 0.660 0.299 -2.283", "O 1.863 2.708 -1.353", "O 2.955 0.121 -0.514", "O 0.759 2.358 2.295", "O 1.894 1.803 1.603", "O -1.174 -1.617 -1.716", "O -0.453 1.895 0.021", "O -0.053 -3.417 0.317", "H -3.286 -2.573 -0.630", "H -1.571 0.862 0.252", "H 2.186 3.374 -0.726", "H 3.469 0.181 0.306", "H 0.086 2.320 1.553", "H -2.931 0.107 -0.171", "H -1.045 -2.425 -2.235", "H -0.508 -0.967 -2.049", "H -0.740 2.687 -0.459", "H 1.046 -0.687 1.285", "H 0.214 -3.613 -0.595", "H 2.490 2.569 1.509"], "saddle 2": ["O 1.979 -2.611 -0.572", "Nb 0.899 -1.530 -1.400", "O -0.497 -2.814 -1.879", "O 1.817 -1.392 -3.115", "O -0.342 -0.987 0.271", "Nb -1.286 0.661 1.251", "O -2.757 -0.218 1.508", "O -1.556 1.573 -0.459", "O -0.246 -0.288 3.001", "O 1.811 1.104 2.125", "O 0.900 1.462 1.064", "O -0.596 0.052 -2.492", "O -1.467 2.173 2.450", "O 1.753 0.325 -0.869", "H -1.341 -2.517 -2.254", "H 1.472 -0.793 -3.796", "H -1.070 2.398 -0.625", "H -0.151 -1.254 2.957", "H 2.023 1.968 2.523", "H 0.672 0.083 3.000", "H -1.044 0.614 -1.810", "H -1.304 -0.310 -3.046", "H -2.200 2.229 3.083", "H -0.749 -1.810 0.586", "H 1.910 0.951 -1.592", "H 1.369 0.927 0.089"], "intermediate 2": ["O 0.096 1.861 -1.674", "Nb -0.825 -0.177 -1.739", "O 3.025 -0.994 0.927", "O 1.131 2.511 0.648", "O 0.802 -0.470 -0.521", "Nb 1.245 -1.357 1.600", "O 1.596 -1.856 3.225", "O -1.761 0.546 0.337", "O -2.429 0.802 -2.299", "O -0.635 -2.457 1.196", "O 0.623 -3.106 0.818", "O -0.162 -0.607 -3.275", "O 0.249 0.320 2.058", "O -1.626 -1.878 -1.113", "H 3.799 -1.166 1.487", "H 0.744 3.310 1.038", "H -2.134 1.441 0.332", "H 0.487 2.154 -0.789", "H 0.837 1.767 1.228", "H -2.585 0.935 -3.247", "H -1.077 -2.243 0.296", "H -1.085 0.527 1.068", "H 0.068 0.469 2.999", "H -0.475 2.582 -1.984", "H -1.563 -2.659 -1.687", "H 1.655 -0.255 -0.929"], "saddle 3": ["O 1.119 2.853 -0.796", "Nb -0.007 1.597 -0.405", "O -1.685 -0.081 0.071", "O 0.894 -0.053 -1.271", "O 0.689 0.987 1.348", "Nb 1.239 -1.163 2.395", "O 1.543 -2.641 3.250", "O -0.741 -1.251 2.232", "O -0.588 -0.842 -3.494", "O 1.533 -1.710 0.362", "O 2.717 -1.150 1.032", "O -1.075 1.516 -2.359", "O 1.823 0.188 3.679", "O -1.502 2.718 0.124", "H -1.765 -0.742 -0.633", "H 1.226 -0.918 -0.447", "H -1.181 -2.057 2.543", "H -0.212 -0.886 -4.388", "H 0.491 -0.507 -2.042", "H -1.244 -1.556 -3.449", "H -2.000 1.809 -2.354", "H -1.027 0.676 -2.892", "H 2.226 -0.097 4.515", "H 1.288 1.609 1.793", "H -2.356 2.290 0.299", "H -1.406 -0.589 0.888"], "intermediate 3": ["O 0.266 2.954 -1.607", "Nb -0.730 1.539 -1.488", "O -1.983 -0.498 -1.314", "O 0.677 0.078 -2.366", "O 0.201 0.731 0.219", "Nb 0.612 -1.164 1.175", "O 1.694 -1.347 -0.530", "O -0.905 -1.893 0.671", "O 2.395 0.316 1.868", "O 1.744 -2.699 1.739", "O 1.014 -2.123 2.863", "O -1.506 1.528 -3.278", "O -0.351 0.123 2.770", "O -2.205 2.291 -0.466", "H -2.943 -0.412 -1.216", "H 0.366 -0.438 -3.126", "H 2.285 -2.104 -0.643", "H 3.235 0.176 1.402", "H 1.131 -0.565 -1.707", "H 2.612 0.298 2.813", "H -0.727 -0.329 3.543", "H -2.031 0.772 -3.582", "H -1.033 0.733 2.443", "H 0.809 1.390 0.592", "H -2.952 1.730 -0.203", "H -1.677 -1.087 -0.572"], "held point 1": ["O -1.730 -2.081 2.417", "Nb -0.321 -1.402 1.665", "O 0.700 -0.809 3.657", "O 1.623 -0.295 0.799", "O -0.744 -1.596 -0.218", "Nb -0.695 1.412 -2.006", "O 1.131 0.718 -1.586", "O -0.745 2.956 -2.804", "O -0.104 0.487 -3.978", "O -2.437 1.019 -1.138", "O -2.323 0.386 -2.448", "O 0.932 -2.897 1.894", "O -0.451 2.267 -0.017", "O -0.769 0.566 1.846", "H 0.853 0.141 3.786", "H 2.439 -0.815 0.749", "H 1.776 0.561 -2.293", "H 0.075 -0.469 -3.953", "H 1.487 0.090 -0.116", "H -0.744 0.618 -4.699", "H 0.403 2.707 0.122", "H 1.893 -2.801 1.825", "H -0.568 1.595 0.755", "H -1.631 -1.871 -0.496", "H -1.578 0.769 2.340", "H 1.528 -1.258 3.896"], "the products' complex": ["O -2.638 2.024 -2.322", "Nb -2.585 0.823 -1.078", "O -2.122 -0.542 0.755", "O -3.490 -0.691 -1.861", "O -0.999 1.963 -0.038", "Nb 1.785 -0.977 0.938", "O 2.787 -2.427 0.094", "O 0.212 -1.741 1.116", "O 4.051 0.100 0.756", "O 1.315 0.946 0.498", "O 1.582 0.165 -0.731", "O -0.772 -0.228 -1.783", "O 2.290 -0.712 2.805", "O -3.954 1.528 0.089", "H -2.369 -0.214 1.633", "H -3.723 -0.724 -2.802", "H -1.243 -1.006 0.873", "H -0.117 1.549 0.246", "H 4.296 0.327 -0.155", "H 4.791 -0.431 1.089", "H -0.870 -1.187 -1.892", "H 0.151 -0.070 -1.397", "H 3.007 -0.108 3.055", "H -0.784 2.820 -0.440", "H -4.231 1.075 0.901", "H 3.633 -2.260 -0.348"], "saddle 4": ["O 1.609 0.831 -2.211", "Nb 2.064 0.604 -0.528", "O 1.072 1.899 0.668", "O -1.029 0.580 -2.126", "O 0.455 -0.556 0.061", "Nb -1.452 -0.810 -0.385", "O -3.259 -0.266 -0.777", "O 3.655 1.703 -0.373", "O 0.549 -1.183 2.402", "O -1.579 -2.750 -0.622", "O -1.226 -2.076 -1.863", "O -1.439 1.229 0.632", "O -1.838 -1.333 1.537", "O 3.119 -1.038 -0.262", "H 4.119 1.898 0.456", "H 2.671 -1.897 -0.294", "H -3.630 0.615 -0.937", "H -0.467 -1.274 2.364", "H -0.059 0.699 -2.323", "H 0.752 -0.407 2.955", "H -2.009 1.909 0.242", "H -0.505 1.611 0.674", "H -2.163 -2.238 1.667", "H 0.645 -0.876 1.304", "H -1.455 0.312 -2.955", "H 1.397 2.811 0.694"], "intermediate 4": ["O 0.771 2.758 -1.452", "Nb -0.655 1.518 -0.910", "O -1.798 -0.114 -1.242", "O 0.873 -0.020 -2.018", "O 0.133 0.808 0.694", "Nb 0.912 -0.669 1.648", "O 0.830 -2.348 2.621", "O -0.758 -1.759 0.530", "O -0.965 -0.260 2.935", "O 2.693 -0.028 2.144", "O 1.689 0.387 3.118", "O -1.238 1.809 -3.106", "O 1.913 -1.356 0.055", "O -1.831 2.653 -0.307", "H -1.200 -1.228 -0.199", "H 1.303 -0.582 -1.313", "H -0.511 -2.615 0.149", "H 1.510 2.421 -1.982", "H 0.443 -0.644 -2.621", "H -1.261 0.665 2.911", "H -1.574 1.025 -3.569", "H -0.578 2.215 -3.692", "H 2.875 -1.236 0.054", "H -0.882 -0.489 3.876", "H 0.057 -2.913 2.763", "H -2.749 0.000 -1.091"], "saddle 5": ["O 0.293 2.486 -1.964", "Nb -0.750 1.298 -0.806", "O 2.988 -0.453 2.688", "O 0.411 -0.255 -1.939", "O 0.246 1.269 0.625", "Nb 1.177 -1.476 1.813", "O 1.446 -2.925 2.726", "O -0.891 -1.985 1.310", "O -2.115 1.109 -2.836", "O 1.257 -1.943 -0.153", "O 2.506 -1.373 0.330", "O -1.818 -0.365 -0.442", "O 0.345 -0.153 3.011", "O -2.121 2.572 -0.268", "H 2.923 -0.247 3.635", "H 1.193 0.096 -2.395", "H -1.296 -1.366 0.600", "H -2.142 1.905 -3.392", "H 0.743 -0.956 -1.291", "H -1.852 0.391 -3.435", "H -2.317 -0.800 -1.149", "H -1.489 -1.952 2.074", "H 0.103 0.643 2.500", "H 0.143 2.534 -2.920", "H -2.836 2.823 -0.874", "H 3.853 -0.876 2.555"], "intermediate 5": ["O -1.012 -2.421 -2.334", "Nb -0.024 -1.835 -1.028", "O 0.800 -0.192 -1.878", "O 1.942 -2.671 -1.862", "O -1.273 -0.854 0.057", "Nb -1.653 0.740 1.049", "O -2.725 0.205 2.309", "O -2.901 1.574 -0.207", "O 0.164 0.769 1.942", "O 1.126 2.380 0.099", "O -0.049 1.863 -0.554", "O 1.580 -1.120 0.653", "O -1.542 2.886 1.853", "O 0.130 -3.476 0.041", "H 0.657 -0.094 -2.832", "H 2.275 -2.282 -2.688", "H -2.581 2.147 -0.921", "H 1.996 -3.635 -1.967", "H 1.069 1.888 0.962", "H 0.221 0.838 2.907", "H -0.661 3.297 1.821", "H 2.372 -0.699 0.285", "H -2.148 3.520 1.434", "H 1.147 -0.425 1.216", "H 0.773 -3.504 0.766", "H 0.317 1.102 -1.124"], "saddle 6": ["O -3.225 -0.343 -0.394", "Nb -1.687 -0.039 -1.140", "O -1.449 -1.590 -2.272", "O 0.378 0.719 -2.089", "O -0.442 -0.574 0.309", "Nb 1.313 -1.012 0.844", "O 2.062 -0.671 2.609", "O 2.305 -0.059 -0.265", "O 1.750 -2.800 0.252", "O 1.928 2.463 0.618", "O 0.944 1.829 1.454", "O -1.472 1.974 0.135", "O -0.041 -2.357 2.397", "O -2.190 1.314 -2.492", "H -2.082 -2.325 -2.271", "H 1.181 0.538 -1.548", "H -0.702 -2.925 1.971", "H 2.333 -2.915 -0.515", "H 2.286 1.676 0.135", "H 0.435 1.643 -2.374", "H -2.108 2.013 0.870", "H -1.643 2.771 -0.397", "H 0.446 -2.940 3.001", "H 0.105 1.956 0.947", "H -3.118 1.597 -2.498", "H 2.693 0.058 2.715"], "saddle 7": ["O 2.651 0.444 1.043", "Nb 1.284 0.957 0.089", "O -0.119 1.558 -1.689", "O 1.388 -0.819 -1.268", "O -0.176 0.140 0.892", "Nb -2.189 -0.907 0.214", "O -3.572 -1.654 -0.534", "O -0.777 -2.059 -0.637", "O 0.051 -1.109 2.992", "O -2.815 -0.586 2.086", "O -2.097 -1.881 2.045", "O 2.744 1.674 -1.534", "O -2.409 0.925 -0.554", "O 1.059 2.830 0.583", "H -1.051 1.381 -1.363", "H 0.582 -1.408 -1.073", "H -1.081 -2.790 -1.195", "H -0.861 -1.589 2.733", "H 2.180 -1.373 -1.184", "H 0.762 -1.772 2.952", "H 3.445 1.054 -1.800", "H 2.373 2.027 -2.360", "H -3.215 1.090 -1.067", "H 0.108 -0.499 2.096", "H 1.763 3.309 1.046", "H -0.026 1.058 -2.515"], "saddle 8": ["O 1.143 -2.715 0.186", "Nb 0.068 -1.402 -0.740", "O -1.280 -2.635 -1.357", "O 1.353 -2.194 -2.531", "O -0.835 -0.593 0.620", "Nb -1.196 1.136 1.688", "O -3.039 0.584 1.924", "O -1.461 1.839 -0.512", "O -0.417 0.704 3.190", "O 1.865 1.706 2.075", "O 0.908 1.612 0.999", "O -0.312 0.004 -2.082", "O -1.454 3.042 2.013", "O 1.768 -0.131 -0.434", "H -1.190 -3.347 -2.008", "H 2.197 -2.625 -2.314", "H -1.208 2.746 -0.742", "H 1.548 -1.575 -3.254", "H 2.094 -2.883 0.111", "H 1.369 1.281 2.811", "H -1.806 3.660 1.355", "H -1.052 1.246 -1.203", "H -3.332 -0.088 2.558", "H 0.372 0.392 -2.649", "H 2.523 -0.542 0.012", "H 1.378 0.778 0.284"]}, "notes_on_the_results": {"doubts": ["Another path's highest level is nearly as low, and its barrier differs by over 10 kJ/mol. Which of the two is taken is uncertain.", "The highest point of the climb is held point 1, and no saddle, so the barrier is only a rough one."]}, "run_times": ["search by a learned potential (OrbMol-v2) plus a model of solvation (26 atoms): 661 s on 32 vCPUs (AMD EPYC).", "convergence of saddles, with the descents to their ends, by B3LYP-D4 in C-PCM water, in PySCF, 25 runs (26 atoms): 450 to 8,457 s each on 16 vCPUs (AMD EPYC, Intel Xeon).", "relaxation of the lowest candidates by B3LYP-D4 in C-PCM water, in PySCF, 17 runs (26 atoms): 64 to 936 s each on 16 vCPUs (AMD EPYC, Intel Xeon).", "search by a learned potential (OrbMol-v2) plus a model of solvation, 6 runs (13 to 26 atoms): 95 to 1,952 s each on 16 vCPUs (AMD EPYC, Intel Xeon).", "vibrations by B3LYP-D4 in C-PCM water, in PySCF, 22 runs (26 atoms): 615 to 1,769 s each on 32 vCPUs (AMD EPYC, Intel Xeon).", "def2-TZVPD single points in PySCF, in four functionals in SMD water, and in ωB97M-V also in C-PCM and a vacuum, 32 runs (26 atoms): 681 to 1,502 s each on 8 vCPUs (AMD EPYC, Intel Xeon).", "relaxed scan of a bond by B3LYP-D4 in C-PCM water, in PySCF (26 atoms): 977 s on 16 vCPUs (Intel Xeon).", "relaxation of the lowest candidates by B3LYP-D4 in C-PCM water, in PySCF (13 atoms): 688 s on 8 vCPUs (AMD EPYC).", "vibrations by B3LYP-D4 in C-PCM water, in PySCF (13 atoms): 224 s on 16 vCPUs (AMD EPYC).", "relaxation of the lowest candidates by B3LYP-D4 in C-PCM water, in PySCF, 4 runs (4 to 13 atoms): 19 to 222 s each on 4 vCPUs (AMD EPYC).", "vibrations by B3LYP-D4 in C-PCM water, in PySCF, 4 runs (4 to 13 atoms): 13 to 184 s each on 4 vCPUs (AMD EPYC, Intel Xeon).", "search by a learned potential (OrbMol-v2) plus a model of solvation, 3 runs (4 to 9 atoms): 60 to 244 s each on 4 vCPUs (AMD EPYC, Intel Xeon).", "def2-TZVPD single points in PySCF, in four functionals in SMD water, and in ωB97M-V also in C-PCM and a vacuum, 5 runs (4 to 13 atoms): 22 to 470 s each on 4 vCPUs (AMD EPYC, Intel Xeon)."]}